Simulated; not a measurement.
{"formula": "CaNi2Al5", "space_group": "Immm", "property": "electric field gradients and quadrupole couplings", "method": {"name": "r²SCAN", "program": "our DFT code", "known_error": "In our tests on 74 crystals, 83 quadrupole couplings of various elements lay typically 10% from the measured ones, and within 25% four times in five, though small ones can be far off."}, "notes": ["The gradients are for atoms at rest. Vzz is the tensor's principal value of largest size. A coupling is the size of eQVzz/h, for the isotope's tabulated quadrupole moment Q (Stone, IAEA, INDC(NDS)-0833, 2021). A site's number counts its element's sites in the structure's order.", "The gradient at Ni is less sure than the known error says. In our repeats of gradients over 0.3 × 10²¹ V/m² that passed our other checks, our DFT code's and VASP's sizes differed by over a quarter at 17 of 48 sites of Ni and 12 of 44 of Ir, against 4% of all others."], "caution": "Some of these results are doubtful; see the notes after them.", "values": {"sites": {"Ca": {"Vzz_1e21_V_per_m2": 2.89, "asymmetry": 0.16, "isotope": "43Ca", "quadrupole_coupling_size_MHz": 2.85, "highest_NQR_line_MHz": 0.609}, "Ni": {"Vzz_1e21_V_per_m2": 1.16, "asymmetry": 0.04, "isotope": "61Ni", "quadrupole_coupling_size_MHz": 4.54, "highest_NQR_line_MHz": 2.27}, "Al1": {"Vzz_1e21_V_per_m2": -4.96, "asymmetry": 0.19, "Vzz_axis": "along c (towards a neighbouring Ni)", "isotope": "27Al", "quadrupole_coupling_size_MHz": 17.6, "highest_NQR_line_MHz": 5.24}, "Al2": {"Vzz_1e21_V_per_m2": 1.96, "asymmetry": 0.72, "Vzz_axis": "at 70° to its shortest bond (to Ni)", "isotope": "27Al", "quadrupole_coupling_size_MHz": 6.95, "highest_NQR_line_MHz": 1.93}}}, "structure": {"cell": {"a": 3.928, "b": 7.077, "c": 9.575}, "sites": [["Ca", "2a", 0, 0, 0], ["Ni", "4j", 0.5, 0, 0.2625], ["Al", "2d", 0.5, 0, 0.5], ["Al", "8l", 0, 0.1894, 0.3391]], "relaxed_in": "r²SCAN", "starting_structure": "a calculated one, made by putting other elements into a structure from the Materials Project or the Crystallography Open Database and relaxing it with the learned potential PET-OMat"}, "ground_state": {"method": "r²SCAN", "program": "our DFT code", "energy_above_hull_meV_per_atom": 24, "magnetic_order": "none"}, "notes_on_the_results": {"notes": ["By Löwdin's projections, Al1's p orbital along the axis of Vzz holds 0.88 electrons, and the two across it 0.67 each on average; Al2's p orbital along the axis of Vzz holds 0.74 electrons, and the two across it 0.79 each on average. These counts move charge from anions to cations, so they compare only between sites with like neighbours, and to about 0.03 electron. In our tests such counts followed large changes of a gradient, but not always those of about 10%.", "At Ca and Ni, a coarser mesh of k-points may change the gradient by up to a quarter, or by 0.04 × 10²¹ V/m² where it is small."]}, "run_times": {"this_property": ["Our DFT code, r²SCAN single point with electric field gradients, 2 runs (8 atoms): 8 s (1,536 k-points) and 20 s (3,600 k-points) on 16 vCPUs (AMD EPYC).", "Our DFT code, r²SCAN single point (8 atoms, 720 k-points): 23 s on 4 vCPUs (AMD EPYC).", "Together these used 9.0 vCPU-minutes."]}}